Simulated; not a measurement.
{"title": "HCl splitting its H–Cl bond, from starts over YF₂ and O, on fluorinated bixbyite Y₂O₃(111), with 3.1 bridging F per nm²", "sort": "a cation's further halogenation", "process": "chemical etching, by neutral molecules or atoms in a vacuum, with no ions, light or solvent", "equation": "*YF₂ + HCl(g) → *YF₂–Cl + H (on 1 O)", "notation": "A star marks an atom that is bound to the rest of the solid, a dot a dangling bond, and (g) one molecule or atom in the gas. A cation is written with every halogen that touches it, shared ones included, and without its other anions, so that isn't its valence.", "surface": "fluorinated bixbyite Y₂O₃(111), with 3.1 bridging F per nm².", "molecules": ["HCl, hydrogen chloride"], "series": [{"series": "A molecule parts over two of the surface's atoms (the proton's relay: none; the surface: fluorinated bixbyite Y₂O₃(111), with 3.1 bridging F per nm²; the site: 1; the cation's halogens: F₂; the atoms to which its halves are drawn: Y and O)", "what_changes": "the etchant", "here": "HCl"}, {"series": "A molecule parts over two of the surface's atoms (the etchant: HCl; the proton's relay: none; the cation's halogens: F₂; the atoms to which its halves are drawn: a cation and O)", "what_changes": "the surface and its site", "here": "fluorinated bixbyite Y₂O₃(111), with 3.1 bridging F per nm²; site 1, Y and O"}], "method": {"slab": "The slab was cut from the bulk crystal, with 3 trilayers, of which the lowest is held. Some of the top layer's O were each exchanged for two F, at places that were sought with the learned potential PET-MAD and ranked in r²SCAN+rVV10. Its back has the same ending, which is held too. For this record DFT relaxed all but the 43 held atoms of the slab's 126 (Y₄₈O₆₆F₁₂), in a periodic cell of 14.97 by 14.97 Å at 120° (1.94 nm²) that is 25 Å high. The cell's sides and the held atoms' places were set beforehand, with our DFT code, another plane-wave PAW code.", "dft": "Plane-wave PAW DFT in VASP 6.6.1, with a cutoff of 500 eV, the Γ point alone, Gaussian smearing of 0.01 eV and a dipole correction. Each gas is one molecule in a box, at the same cutoff. The PAW datasets are VASP's Cl_h, F_GW_new, H_GW, O_GW_new and Y_sv, whose projectors are applied in real space on slabs. Structures were converged on r²SCAN+rVV10's own forces, to 0.03 eV/Å unless a doubt says otherwise, by our optimiser, in which a learned potential only chooses the next point. A few later relaxations took BFGS steps instead. Each energy is then a single point from a fresh start, with its total moment held at a whole number. Where a closed shell on a slab had orbitals that polarise easily, or a narrow gap, a start with opposed moments was tried too, and a triplet if that won, if the gap was narrow or, in r²SCAN+rVV10, if one atom had filled and empty levels close together. A molecule with a small gap was tried at other total moments. Other methods began from r²SCAN+rVV10's moments, and on a slab kept an open shell's total. The lowest state is given, and that search can miss a lower one. The values in HSE06-D3(BJ), rev-vdW-DF2 and RPBE are such single points on r²SCAN+rVV10's structures, and not those methods' own minima or saddles. RPBE has no dispersion term, so can put a state that dispersion binds, as it does a large adsorbed molecule, far too high. Short launches in RPBE start each run, seed its spins, and print the charges of r²SCAN+rVV10's orbitals, which they then hold still. Their energies and forces, of which VASP can warn, aren't used. HSE06's exact exchange is on VASP's coarser grid (PRECFOCK = Fast), which by an estimate puts about 1% of such cases off by 0.02 to 0.05 eV, or over 10% of a small value.", "search": "Paths were searched with the potential PET-MAD (PET-MAD-S 1.6, learned from r²SCAN without spin), with D3(BJ) added. From 4 choices of reacting atoms it relaxed 80 poses with the bonds half made, tried to climb from 6 of them to saddles, and drove the bonds from 10 other starts, and found 10 paths, repeats included. One of the lowest paths was then tried in DFT. A lower path, or another reaction altogether, may exist. Any barrier between the gas and the path's start wasn't searched for in DFT. Beside those counts, a second search from 25 new starts, with another learned potential, offered DFT one further path.", "zero_point_terms": "They are harmonic, from the vibrations of 11 atoms at and around the reacting bonds, with all the others held. DFT's are from central differences of 0.03 Å, which soften the turning of an X–H, so that a free H₂'s or HF's reads up to about 200i cm⁻¹. "}, "known_errors": ["This sort of step hasn't been checked against measurements. Where 17 saddles from the same search were set against experiments, mostly for small molecules on silicon and metals, r²SCAN+rVV10's energy from the gas was off by 0.38 eV on average (70% of their mean size), and too low in 16. These checks, and any counts of repeated searches, are from calculations in our DFT code, another code. The quickest 26 of 28 steps that were searched afresh in both codes had the same sort of outcome, though in one a search found only a part of the path. Their r²SCAN+rVV10 barriers and other energies differed by a mean 0.018 eV (under 2%), and by at most 0.05 eV but for two reaction energies (0.13 and 0.28 eV), whose searches probably found different products. The other 2 weren't compared.", "In a random 44 steps with a whole barrier, a harder search from another seed moved that by a mean 0.04 eV (3%), and lowered no highest saddle by over 0.05 eV, but in two it found only a barrier 0.3 or 0.5 eV (5 or 48%) higher. Of eight with a partial or stray path, it lowered one by 1.05 eV (75% of those barriers' mean). Of 11 with no barrier, it gave a saddle in one. ", "Energies are electronic ones, extrapolated to no smearing, with no zero-point, thermal or entropy terms and no spin–orbit coupling. They hold for this slab and coverage, and the slab's size wasn't varied for this case."], "reacting_bonds": {"mechanism_searched": "The molecule's Cl goes to Y. Its H is drawn towards O, but may end elsewhere.", "site_and_mechanism": "over two bonded atoms", "bonds_to_form": ["Y111–Cl127"], "bonds_to_break": ["Cl127–H128"], "pairs_that_the_search_drew_together": ["O118–H128"], "bonds_free_to_break_or_stay": ["Y111–O118"]}, "outcome": "No barrier was found along this path. DFT followed it downhill to the reacted state. It starts 0.22 eV below the reactants apart, with the gas's nearest atom 2.7 Å from one of the surface's. The gas can also stay whole, as the adsorbed complex, and the barrier from that is unknown.", "values": [{"quantity": "barrier from the path's start to its end", "definition": "No saddle was found, in r²SCAN+rVV10. The other methods didn't test that.", "eV": {"r²SCAN+rVV10": 0.0}}, {"quantity": "adsorption energy"}, {"quantity": "reaction energy", "definition": "The energy of the path's end less that of the reactants apart. It's negative where the step releases energy. The product is the minimum in which this path ends, and may not be the lowest.", "eV": {"r²SCAN+rVV10": -1.8, "HSE06-D3(BJ)": -1.85, "rev-vdW-DF2": -1.56, "RPBE": -1.12}, "agreement": "The slab's 3 methods with dispersion agree on the sign, and span 0.29 eV, or 16% of r²SCAN+rVV10's value. RPBE, without dispersion, has the same sign as r²SCAN+rVV10.", "zero_point_term_to_add_eV": {"r²SCAN+rVV10": 0.14}}, {"quantity": "reaction energy to the lowest product found", "definition": "The energy of the same bond's splitting, to the lowest product found, which was built from another halogen's product of this step, and relaxed by DFT. No path to that product was calculated. This case's series take this value. Its route or site: over two bonded atoms. In it Y111 is bonded to O88, O92, F126, F121, O118, O84 and Cl127; O118 is bonded to H128, Y100, Y107 and Y111; Cl127 is bonded to Y107, Y111 and Y105; H128 is bonded to O118.", "eV": {"r²SCAN+rVV10": -1.98, "HSE06-D3(BJ)": -1.98, "rev-vdW-DF2": -1.72, "RPBE": -1.17}, "agreement": "The slab's 3 methods with dispersion agree on the sign, and span 0.26 eV, or 13% of r²SCAN+rVV10's value. RPBE, without dispersion, has the same sign as r²SCAN+rVV10."}], "states": {"about": "All of these are r²SCAN+rVV10's, unless a key names another method. An atom's number is its place in the cell, and a bonded neighbour is any atom within about 1.3 times the sum of the covalent radii, which at a saddle can be a mere contact. Energies count from the surface before the step, with any arriving gas far away. Stiff vibrations are the harmonic ones above 1300 cm⁻¹, of the atoms around the reacting bonds alone. A slab's gap and edges are those of the whole thin slab at its k-points, surface states and underside included, so they aren't the material's own. Where a molecule has no bound empty level, its LUMO is a state of its box. The dipole is the whole cell's, and is positive where its positive end is on top. Bader's charges are from VASP's smooth valence density, in basins that critic2 found, and in tests lay up to 0.23 e from those of our DFT code (about 6% of Si's, and 10% of H's). ", "in_order": [{"state": "the surface before the step", "is": "a minimum", "lengths_Å": {"Y111–O118": 2.22}, "bonded_neighbours_Å": {"Y111": "O88 2.14, O118 2.22, O92 2.24, O84 2.36, F126 2.34, F121 2.43", "O118": "Y107 2.20, Y100 2.21, Y111 2.22"}, "bader_charges_e": {"Y111": 2.25, "O118": -1.45}, "gap_eV": {"r²SCAN+rVV10": 4.25, "HSE06-D3(BJ)": 5.15}, "band_edges_from_the_vacuum_eV": {"r²SCAN+rVV10": {"highest_filled": -6.08, "lowest_empty": -1.84}, "HSE06-D3(BJ)": {"highest_filled": -6.79, "lowest_empty": -1.63}}, "dipole_e_Å": 0.04}, {"state": "the arriving gas", "is": "a molecule of HCl", "lengths_Å": {"Cl127–H128": 1.28}, "stiff_vibrations_per_cm": [2979], "bonded_neighbours_Å": {"Cl127": "H128 1.28", "H128": "Cl127 1.28"}, "bader_charges_e": {"Cl127": -0.3, "H128": 0.3}, "homo_lumo_gap_eV": {"r²SCAN+rVV10": 7.79, "HSE06-D3(BJ)": 8.3}}, {"state": "the adsorbed complex", "is": "a minimum off the path, the lowest that was found with the gas whole, which may lie at another site", "energy_eV": -0.42, "lengths_Å": {"Cl127–H128": 1.34, "H128–F126": 1.55, "Cl127–Y107": 3.22}, "stiff_vibrations_per_cm": [2156], "bonded_neighbours_Å": {"Y107": "O118 2.19, O81 2.21, O117 2.22, O116 2.24, O88 2.48, Cl127 3.22", "F126": "Y111 2.39, Y105 2.47", "Cl127": "H128 1.34, Y107 3.22", "H128": "Cl127 1.34"}, "bader_charges_e": {"Y107": 2.2, "F126": -0.83, "Cl127": -0.48, "H128": 0.44, "sum over the atoms from the gas": -0.05}, "gap_eV": {"r²SCAN+rVV10": 4.24, "HSE06-D3(BJ)": 5.14}, "dipole_e_Å": -0.16, "other_bonds_since_the_reactants": "Y107–Cl127 formed"}, {"state": "the path's start", "is": "no minimum, but the point from which DFT's free relaxation began, as the potential's search placed it", "energy_eV": -0.22, "lengths_Å": {"Y111–Cl127": 4.29, "Cl127–H128": 1.29, "O118–H128": 2.68, "Y111–O118": 2.24}}, {"state": "the path's end", "is": "a minimum", "energy_eV": -1.8, "lengths_Å": {"Y111–Cl127": 2.64, "Cl127–H128": 2.16, "O118–H128": 0.98, "Y111–O118": 2.49}, "stiff_vibrations_per_cm": [3444], "bonded_neighbours_Å": {"Y111": "O88 2.17, O92 2.21, O84 2.43, O118 2.49, F126 2.39, F121 2.42, Cl127 2.64", "O118": "H128 0.98, Y107 2.29, Y100 2.30, Y111 2.49", "Cl127": "Y111 2.64", "H128": "O118 0.98"}, "bader_charges_e": {"Y111": 2.24, "O118": -1.46, "Cl127": -0.77, "H128": 0.67, "sum over the atoms from the gas": -0.11}, "gap_eV": {"r²SCAN+rVV10": 4.26, "HSE06-D3(BJ)": 5.17}, "dipole_e_Å": -0.55}]}, "structures": {"about": "Positions in Å of the reacting groups and the atoms that hold them, with the vacuum along +z. The minima and saddles are r²SCAN+rVV10's. The slab is periodic in its plane, so two bonded atoms may be printed a cell apart.", "the path's start": "O84 1.66 1.11 12.35; O88 3.44 4.25 12.59; O92 0.27 4.12 12.52; Y100 3.61 -0.05 13.22; Y107 5.45 3.32 13.55; Y111 1.94 3.10 13.59; O118 3.79 1.97 14.16; F121 -0.07 2.03 14.42; F126 1.85 5.24 14.54; Cl127 2.91 2.88 17.76; H128 3.50 2.24 16.81", "the path's end": "O84 1.70 1.11 12.40; O88 3.46 4.21 12.68; O92 0.27 4.11 12.53; Y100 3.60 -0.17 13.14; Y107 5.52 3.41 13.54; Y111 1.87 3.15 13.71; O118 3.95 1.86 14.16; F121 -0.17 2.01 14.35; F126 1.71 5.43 14.42; Cl127 2.29 2.93 16.31; H128 3.76 1.89 15.12"}, "run_times": ["search for the step's paths with the learned potential PET-MAD and D3(BJ) (128 atoms): 1,412 s on 16 vCPUs (AMD EPYC).", "starts for a second search with the learned potential PET-MAD and D3(BJ) (128 atoms): 397 s on 8 vCPUs (AMD EPYC).", "searches for saddles and their ends with a learned potential, and not DFT (128 atoms): 57 s on one shared H100.", "single points on a second search's paths with the learned potential PET-MAD and D3(BJ) (128 atoms): 60 s on 4 vCPUs (Intel Xeon).", "r²SCAN+rVV10 relaxation in VASP, with the learned potential PET-MAD choosing the steps, 3 runs (126 to 128 atoms): 1,007 to 2,021 s each on 32 vCPUs (AMD EPYC).", "r²SCAN+rVV10 single point in VASP, after a rough start in RPBE, 6 runs (126 to 128 atoms): 454 to 956 s each on 32 vCPUs (AMD EPYC, Intel Xeon).", "r²SCAN+rVV10 relaxation of a molecule in VASP, with the learned potential PET-MAD choosing the steps (2 atoms): 57 s on 8 vCPUs (AMD EPYC).", "r²SCAN+rVV10 single point of a molecule in VASP, after a rough start in RPBE (2 atoms): 91 s on 8 vCPUs (AMD EPYC).", "r²SCAN+rVV10 search for saddles and their ends in VASP, with the learned potential PET-MAD choosing the steps (128 atoms): 3,560 s on 32 vCPUs (AMD EPYC).", "search for the lowest product with the learned potential PET-MAD and D3(BJ) (128 atoms): 319 s on 16 vCPUs (Intel Xeon).", "r²SCAN+rVV10 relaxation in VASP, by BFGS steps (128 atoms): 2,382 s on 32 vCPUs (AMD EPYC).", "rev-vdW-DF2 single point in VASP, after a rough start in RPBE, 4 runs (126 to 128 atoms): 567 to 866 s each on 16 vCPUs (AMD EPYC, Intel Xeon).", "RPBE single point in VASP, after a rough start in RPBE, 4 runs (126 to 128 atoms): 471 to 734 s each on 16 vCPUs (AMD EPYC, Intel Xeon).", "HSE06-D3(BJ) single point in VASP, after a rough start in RPBE, 4 runs (126 to 128 atoms): 1,381 to 2,043 s each on 32 vCPUs (AMD EPYC, Intel Xeon).", "rev-vdW-DF2 single point of a molecule in VASP, after a rough start in RPBE (2 atoms): 48 s on 8 vCPUs (AMD EPYC).", "RPBE single point of a molecule in VASP, after a rough start in RPBE (2 atoms): 26 s on 8 vCPUs (AMD EPYC).", "HSE06-D3(BJ) single point of a molecule in VASP, after a rough start in RPBE (2 atoms): 37 s on 8 vCPUs (AMD EPYC).", "r²SCAN+rVV10 force constants by finite differences in VASP, 3 runs (126 to 128 atoms): 8,524 to 18,369 s each on 32 vCPUs (AMD EPYC).", "r²SCAN+rVV10 force constants by finite differences in VASP (2 atoms): 359 s on 8 vCPUs (AMD EPYC)."]}